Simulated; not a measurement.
{"material": "amorphous SiO₂/largely crystalline HfO₂ with an oxide layer of Mg, at 3.6×10¹⁴ cations/cm²", "family": "thinner and thicker dipole layers between amorphous silica and largely crystalline hafnia", "design": {"dopant": "Mg", "codopant": null, "share": 50, "cations": 4}, "added_cations_1e14_per_cm2": {"Mg": 3.63}, "method": "Learned potentials made this structure. NEP89 quenched the two films, and PET-MAD relaxed them, and then, with every mass set to 25 u, melted the middle of the stack at 5000 K, held it at 3200 K for 4.5 ps, cooled it to 1400 K in 9 ps and then to 100 K, and relaxed it. r²SCAN at 500 eV (PAW, Γ point, dipole correction) then relaxed it for up to 12 steps, towards 0.12 eV/Å. Atoms tagged 0 stayed where the potentials put them, and those tagged 2 moved as one body. The undoped stacks' and crystalline oxides' values were calculated beforehand in the DFT code, with the same PAW files. A threshold shift is the vacuum step of a blank, which is the same stack with a layer of HfO₂, less this stack's. The blank's layer has as many cations as this one. What HSE06 adds to the blank is taken from a blank with eight. No cell was tested for whether bonds still join the silica to the hafnia.", "check_against_measurements": "At this dose the method failed its check. With La, Al and Y, mean shifts from the blank were 0.165 V off, where predicting no shift gives 0.166, though the three came out in the measured order. From the stack with no layer, which wasn't the check's zero, they were 0.05 V off. The measured values were interpolated or scaled from other doses, and the other elements and quantities are unchecked at this one. Measured with Mg alone, in other stacks: −0.2 V (Ritzenthaler et al., ICICDT 2015) and −0.5 V (Sato et al., VLSI Symposium 2008), both at unknown doses.", "limits": "There is no silicon channel, gate metal or fixed charge, and the layer was put at the interface by hand. The potentials have no explicit long-range electrostatics. PET-MAD's energies favour large dipoles more than r²SCAN's do, so it probably exaggerates differences between layers. The slab's free faces can set its gap. The melt's height is fixed by an assumed volume for each oxide, which the added thickness mostly repeats.", "note": "This is one small glass. Its step scatters from glass to glass by 0.6 to 1.2 V, depending on the layer, so only the mean of many is a prediction. A state's shares are as the DFT code divides it among the atoms, and another division would give other shares.", "zero_of_the_shifts": "The blank only adds HfO₂ to HfO₂, which should shift nothing, yet its vacuum step lies 0.21 ± 0.05 V from that of the stack with no layer, for an unknown cause. So the zero of these shifts is unsure by about that much, and those from the blank were mostly more negative than the measured ones.", "threshold_shift_of_all_cells_V": {"mean": -0.235, "standard_error": 0.078, "cells": 127, "mean_from_the_stack_with_no_layer": -0.021}, "r2SCAN": {"vacuum_step_hafnia_less_silica_eV": -0.762, "slab_gap_eV": 3.894, "highest_filled_state_shares": {"Si": 0.0, "O": 0.93, "Hf": 0.04, "Mg": 0.02}, "lowest_empty_state_shares": {"Si": 0.03, "O": 0.44, "Hf": 0.5, "Mg": 0.02}, "threshold_shift_V": -0.769, "largest_force_left_eV_per_angstrom": 0.055, "dopants": {"Mg": {"effective_coordination_number": 3.42, "oxygen_bond_angstrom": 1.984, "share_of_its_oxygens_on_Si": 0.75, "share_of_its_oxygens_on_Hf": 0.42}}, "Si_O_Si_bridges": 40, "oxygens_on_one_Si": 16, "O_O_bonds": 0}, "structure_from_the_learned_potentials": {"cell_angstrom": [10.5, 10.5, 27.0], "elements": "Si O O Si O O O O O O O O O O Si O O O O Si O Si O Si O O O Si O O Si O Si Si O O O O O Si O O Si Si Si Si Si O O O O O O Si Si O O O Si Si Si Si O O O O O O Si Si O O O O Hf O O Hf Hf O O Hf O O O O O Hf Hf O O Hf Hf O O Hf O O O O O Hf O O O Hf Hf Hf O O Hf O O O Hf O O O O O O O O Hf O Hf Hf Hf Hf O O O O O O O O Hf Hf Hf Hf O O O O O O Mg Mg Mg O Mg", "tags": "10011111001101001000000010101101100110010001010000011001001111001111100122122122222111111222112121112121222112121222112211221121211122121222111111111111", "positions_angstrom": [[5.6, 5.291, 9.752], [6.033, 1.217, 6.169], [3.886, 8.082, 8.485], [3.13, 5.128, 11.734], [9.582, 6.725, 14.512], [9.834, 7.125, 11.143], [10.232, 0.275, 9.722], [6.501, 6.441, 10.469], [4.447, 2.524, 7.896], [1.002, 2.716, 5.132], [2.658, 3.558, 11.966], [7.854, 2.176, 11.272], [8.086, 0.843, 7.855], [1.374, 7.71, 9.541], [3.244, 1.565, 8.425], [6.092, 9.52, 7.701], [1.728, 7.417, 14.153], [9.304, 9.105, 7.904], [6.905, 5.936, 5.898], [1.547, 9.244, 5.736], [5.449, 5.414, 8.148], [9.769, 4.477, 8.365], [0.288, 3.91, 7.265], [2.596, 6.413, 5.859], [9.239, 0.117, 12.143], [10.462, 9.365, 5.457], [7.842, 9.893, 10.06], [6.982, 0.121, 6.871], [3.759, 5.847, 13.03], [1.807, 6.097, 11.438], [2.14, 1.703, 5.747], [6.347, 3.864, 10.002], [4.758, 10.252, 11.745], [4.805, 9.402, 8.672], [7.857, 9.764, 5.803], [8.889, 3.358, 9.128], [4.256, 8.96, 12.563], [8.753, 5.523, 7.675], [1.642, 5.239, 5.261], [2.522, 2.034, 11.432], [5.622, 3.816, 5.996], [9.032, 7.354, 5.84], [8.516, 5.862, 6.111], [7.712, 10.009, 11.67], [4.952, 2.414, 6.345], [0.213, 0.042, 11.277], [9.152, 8.893, 6.269], [4.192, 6.049, 5.84], [2.104, 0.169, 5.195], [2.278, 7.878, 5.154], [9.487, 4.816, 5.25], [2.671, 2.02, 9.839], [1.234, 9.451, 11.683], [5.515, 5.344, 6.512], [2.284, 7.912, 8.236], [5.078, 9.733, 10.238], [2.138, 6.531, 7.414], [2.01, 1.713, 7.383], [8.892, 10.327, 8.89], [0.604, 6.529, 10.369], [0.508, 6.993, 15.203], [7.876, 3.515, 10.405], [3.814, 0.082, 8.263], [1.738, 9.137, 7.34], [0.203, 5.261, 9.456], [8.499, 4.661, 11.37], [4.124, 5.207, 10.452], [3.692, 0.998, 11.936], [8.684, 2.823, 15.296], [0.465, 4.179, 5.675], [3.65, 2.209, 5.398], [7.289, 2.143, 15.856], [7.336, 10.072, 21.801], [2.088, 3.061, 21.819], [7.973, 8.436, 17.829], [2.088, 10.066, 21.806], [4.531, 6.558, 21.868], [1.789, 8.32, 17.751], [5.96, 3.061, 20.327], [9.775, 3.065, 21.865], [7.335, 3.069, 21.795], [0.715, 10.067, 20.335], [9.777, 6.568, 21.858], [3.517, 4.505, 15.925], [7.082, 8.116, 16.063], [1.841, 1.304, 16.671], [6.259, 9.782, 18.128], [5.173, 3.299, 16.109], [7.89, 4.414, 17.816], [2.088, 6.568, 21.817], [4.531, 3.056, 21.862], [0.717, 3.068, 20.344], [2.083, 4.653, 17.646], [6.489, 4.919, 16.33], [10.1, 4.816, 20.049], [4.998, 8.188, 17.05], [2.124, 8.314, 19.855], [8.769, 2.585, 17.955], [8.722, 10.367, 17.531], [5.058, 1.328, 16.854], [7.372, 8.316, 19.85], [8.008, 6.553, 11.792], [10.098, 8.317, 20.043], [7.03, 6.311, 13.546], [2.127, 4.819, 19.862], [8.63, 8.316, 21.432], [3.38, 1.309, 21.44], [7.1, 1.214, 17.658], [1.281, 5.647, 15.799], [7.374, 4.824, 19.846], [3.301, 1.199, 17.865], [4.531, 10.059, 21.865], [8.544, 6.455, 17.479], [9.777, 10.066, 21.858], [8.627, 1.316, 21.429], [7.371, 1.317, 19.843], [0.792, 10.069, 18.294], [5.992, 6.976, 18.238], [10.099, 1.32, 20.045], [4.844, 1.31, 20.044], [3.517, 9.532, 17.615], [5.289, 2.985, 14.228], [4.849, 4.812, 20.052], [3.38, 8.308, 21.441], [6.29, 3.133, 18.223], [3.249, 6.228, 15.017], [8.627, 4.816, 21.432], [10.465, 1.355, 17.428], [5.961, 10.062, 20.332], [8.875, 4.342, 15.893], [9.935, 1.85, 15.574], [1.084, 6.466, 18.328], [2.124, 1.321, 19.855], [4.847, 8.31, 20.05], [3.513, 3.203, 17.99], [7.337, 6.568, 21.811], [8.424, 2.896, 13.711], [0.718, 6.567, 20.34], [5.966, 6.562, 20.338], [3.383, 4.81, 21.445], [7.838, 6.251, 15.425], [3.285, 7.006, 17.042], [0.428, 8.198, 16.279], [0.778, 3.221, 18.178], [6.299, 0.324, 12.223], [4.738, 7.597, 15.079], [7.41, 8.559, 12.299], [6.629, 2.336, 13.054], [5.698, 7.814, 13.403], [2.356, 8.146, 12.482], [0.914, 1.554, 11.75], [9.507, 2.227, 12.358]]}, "structure_after_r2SCAN": {"cell_angstrom": [10.5, 10.5, 27.0], "elements": "Si O O Si O O O O O O O O O O Si O O O O Si O Si O Si O O O Si O O Si O Si Si O O O O O Si O O Si Si Si Si Si O O O O O O Si Si O O O Si Si Si Si O O O O O O Si Si O O O O Hf O O Hf Hf O O Hf O O O O O Hf Hf O O Hf Hf O O Hf O O O O O Hf O O O Hf Hf Hf O O Hf O O O Hf O O O O O O O O Hf O Hf Hf Hf Hf O O O O O O O O Hf Hf Hf Hf O O O O O O Mg Mg Mg O Mg", "tags": "10011111001101001000000010101101100110010001010000011001001111001111100122122122222111111222112121112121222112121222112211221121211122121222111111111111", "positions_angstrom": [[5.614, 5.197, 9.737], [6.033, 1.217, 6.169], [3.886, 8.082, 8.485], [3.165, 5.008, 11.694], [9.763, 6.381, 14.441], [9.884, 7.049, 11.167], [10.256, 0.226, 9.731], [6.518, 6.325, 10.477], [4.447, 2.524, 7.896], [1.002, 2.716, 5.132], [2.672, 3.455, 11.97], [7.908, 2.055, 11.181], [8.086, 0.843, 7.855], [1.384, 7.678, 9.541], [3.244, 1.565, 8.425], [6.092, 9.52, 7.701], [1.889, 7.209, 14.175], [9.304, 9.105, 7.904], [6.905, 5.936, 5.898], [1.547, 9.244, 5.736], [5.449, 5.414, 8.148], [9.769, 4.477, 8.365], [0.288, 3.91, 7.265], [2.596, 6.413, 5.859], [9.285, -0.008, 12.123], [10.462, 9.365, 5.457], [7.863, 9.819, 10.04], [6.982, 0.121, 6.871], [3.867, 5.659, 12.978], [1.863, 5.999, 11.411], [2.14, 1.703, 5.747], [6.369, 3.768, 9.934], [4.822, 10.162, 11.761], [4.805, 9.402, 8.672], [7.857, 9.764, 5.803], [8.906, 3.317, 9.073], [4.362, 8.868, 12.6], [8.753, 5.523, 7.675], [1.642, 5.239, 5.261], [2.564, 1.93, 11.446], [5.622, 3.816, 5.996], [9.032, 7.354, 5.84], [8.516, 5.862, 6.111], [7.771, 9.897, 11.651], [4.952, 2.414, 6.345], [0.255, -0.07, 11.279], [9.152, 8.893, 6.269], [4.192, 6.049, 5.84], [2.104, 0.169, 5.195], [2.278, 7.878, 5.154], [9.487, 4.816, 5.25], [2.689, 1.972, 9.852], [1.293, 9.348, 11.68], [5.515, 5.344, 6.512], [2.284, 7.912, 8.236], [5.1, 9.677, 10.239], [2.138, 6.531, 7.414], [2.01, 1.713, 7.383], [8.901, 10.321, 8.893], [0.655, 6.479, 10.378], [0.665, 6.678, 15.168], [7.889, 3.414, 10.35], [3.814, 0.082, 8.263], [1.738, 9.137, 7.34], [0.214, 5.228, 9.456], [8.534, 4.529, 11.342], [4.13, 5.066, 10.394], [3.739, 0.894, 11.926], [8.883, 2.496, 15.223], [0.465, 4.179, 5.675], [3.65, 2.209, 5.398], [7.494, 1.806, 15.78], [7.604, 9.696, 21.715], [2.356, 2.685, 21.732], [8.23, 8.075, 17.736], [2.356, 9.69, 21.72], [4.8, 6.182, 21.781], [2.006, 7.958, 17.686], [6.228, 2.685, 20.241], [10.044, 2.689, 21.778], [7.604, 2.692, 21.708], [0.983, 9.69, 20.248], [10.045, 6.192, 21.772], [3.732, 4.248, 15.868], [7.301, 7.782, 15.989], [2.07, 0.928, 16.523], [6.504, 9.408, 18.056], [5.338, 2.966, 16.103], [8.122, 4.054, 17.728], [2.356, 6.192, 21.731], [4.8, 2.68, 21.776], [0.986, 2.691, 20.257], [2.321, 4.303, 17.55], [6.703, 4.561, 16.241], [10.369, 4.44, 19.963], [5.234, 7.855, 17.023], [2.392, 7.938, 19.768], [9.008, 2.222, 17.852], [8.955, 10.018, 17.419], [5.28, 0.949, 16.792], [7.64, 7.939, 19.763], [8.058, 6.427, 11.76], [10.367, 7.941, 19.957], [7.144, 6.153, 13.512], [2.395, 4.442, 19.775], [8.898, 7.94, 21.345], [3.648, 0.932, 21.354], [7.319, 0.85, 17.569], [1.481, 5.34, 15.717], [7.642, 4.448, 19.759], [3.492, 0.81, 17.768], [4.799, 9.682, 21.779], [8.76, 6.098, 17.382], [10.045, 9.69, 21.771], [8.895, 0.94, 21.342], [7.639, 0.941, 19.757], [1.056, 9.729, 18.21], [6.244, 6.603, 18.152], [10.368, 0.943, 19.958], [5.112, 0.933, 19.957], [3.733, 9.187, 17.563], [5.388, 2.676, 14.213], [5.118, 4.436, 19.966], [3.648, 7.932, 21.354], [6.53, 2.771, 18.139], [3.43, 5.967, 14.969], [8.896, 4.44, 21.346], [10.689, 0.993, 17.302], [6.23, 9.686, 20.246], [9.101, 4.005, 15.832], [10.129, 1.508, 15.46], [1.32, 6.091, 18.247], [2.392, 0.945, 19.769], [5.116, 7.934, 19.963], [3.761, 2.83, 17.841], [7.605, 6.191, 21.724], [8.562, 2.667, 13.657], [0.986, 6.191, 20.254], [6.234, 6.186, 20.251], [3.651, 4.433, 21.359], [8.015, 5.91, 15.355], [3.512, 6.676, 17.008], [0.531, 7.832, 16.298], [1.04, 2.838, 18.083], [6.372, 0.212, 12.214], [4.893, 7.37, 15.043], [7.473, 8.442, 12.269], [6.758, 2.136, 13.048], [5.86, 7.732, 13.426], [2.454, 8.122, 12.575], [0.963, 1.441, 11.741], [9.6, 2.208, 12.2]]}, "run_times": ["melt and quench of 2 cells with the learned potential PET-MAD, 64 runs (152 atoms): 2,771 to 5,399 s each on 4 vCPUs (AMD EPYC, Intel Xeon).", "r²SCAN relaxation, 128 runs (152 atoms): 72 to 537 s each on 16 vCPUs (AMD EPYC, Intel Xeon).", "HSE06 single point, 4 runs (152 atoms): 340 to 747 s each on 16 vCPUs (AMD EPYC, Intel Xeon)."]}